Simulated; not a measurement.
{"formula": "CaYPd2", "space_group": "P4/mmm", "property": "plasma frequency and Fermi velocity", "method": {"name": "r²SCAN", "program": "The DFT code and BoltzTraP2 26.3.1", "known_error": "In our tests on 28 metals, its plasma frequencies missed the measured ones by 13% in the median and were mostly too high, most of all in the magnets Fe and FeSn, at 1.7 and 2.6 times the measured."}, "notes": ["BoltzTraP2 interpolated the bands from 224 irreducible k-points. The sums over the Fermi surface are at 300 K, without spin–orbit coupling. The plasma frequency is Drude's, unscreened. All electrons are taken to have one mean free path λ, which isn't calculated. Correlations that make electrons heavier are left out."], "caution": "The crystal's structure or ground state is in some doubt; see the notes after the results.", "values": {"plasma_frequency_eV": 5.47, "rms_fermi_velocity_1e5_m_per_s": 7.08, "resistivity_times_mean_free_path_1e-16_ohm_m2": 12.6, "lowest_plasma_frequency_eV": 5.41, "highest_plasma_frequency_eV": 5.59, "resistivity_times_mean_free_path_along_best_axis_1e-16_ohm_m2": 11.8, "resistivity_times_mean_free_path_along_worst_axis_1e-16_ohm_m2": 13.0}, "structure": {"cell": {"a": 3.504, "c": 7.062}, "sites": [["Ca", "1a", 0, 0, 0], ["Y", "1b", 0, 0, 0.5], ["Pd", "2h", 0.5, 0.5, 0.2709]], "relaxed_in": "r²SCAN", "starting_structure": "a calculated one from the Alexandria database"}, "ground_state": {"method": "r²SCAN", "program": "dft", "energy_above_hull_meV_per_atom": 0, "magnetic_order": "none"}, "notes_on_the_results": {"notes": ["The plasma frequency is 5.41 eV in the ab plane and 5.59 along c, with a root mean square of 5.47. On their own k-mesh, these sums have 0.50 states per eV and atom at the Fermi level.", "The resistivity times λ is 13.0 × 10⁻¹⁶ Ω m² in the ab plane and 11.8 along c, with a harmonic mean of 12.6.", "The remaining notes are on the crystal's structure and ground state.", "Learned potentials relaxed some other structures of this formula and put them higher, and DFT didn't calculate them, so one may still be lower."]}, "run_times": {"this_property": ["r²SCAN single point with band energies, 3 runs (4 atoms, 512 k-points): from 10 s (bands at 93 k-points) to 15 s (bands at 320 k-points) on 4 vCPUs (AMD EPYC), summing to 38 s.", "BoltzTraP2, band interpolation and Boltzmann transport, 2 runs (4 atoms, 4 bands): 9 s (224 irreducible k-points) and 10 s (93 irreducible k-points) on 4 vCPUs (AMD EPYC).", "Together these used 3.8 vCPU-minutes."]}}